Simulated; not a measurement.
{"series": "Rh in conducting nitrides, on a metal's site", "what_changes": "the host", "about": "These values are gathered from the members' own records, and the series may have further members that aren't given here. A pair of members is compared in the methods that have both. The methods disagree on it if two put it in opposite orders, each by more than any stated margin, and it's otherwise too close to tell if one is within that margin. Signs are counted likewise. A percentage is null where the mean size is within the margin. Agreement between methods doesn't show that they're right.", "quantities": [{"quantity": "the solution energy from the guest's element, with the replaced atom going to its own pure element, in eV", "methods_and_checks": ["Calculated in the DFT code at 0 K, at r²SCAN's structures, which began from a learned potential's search. The other methods are single points. These solution energies haven't been checked against measurements."], "members": [{"member": "TiN (Ti site)", "r²SCAN": 5.73, "PBEsol": 6.08, "RPBE": 5.58, "optB86b-vdW": 5.96}, {"member": "Ti₂AlN (Al site)", "r²SCAN": -0.06, "PBEsol": 0.0, "RPBE": -0.09, "optB86b-vdW": 0.0}, {"member": "Ti₂AlN (Ti site)", "r²SCAN": 1.97, "PBEsol": 2.11, "RPBE": 1.85, "optB86b-vdW": 2.03}, {"member": "Ti₂N (Ti site)", "r²SCAN": 2.11, "PBEsol": 2.08, "RPBE": 1.95, "optB86b-vdW": 2.04}, {"member": "ordered TiAlN₂ (Al site)", "r²SCAN": 4.12, "PBEsol": 4.46, "RPBE": 4.06, "optB86b-vdW": 4.41}, {"member": "ordered TiAlN₂ (Ti site)", "PBEsol": 5.19, "RPBE": 4.84, "optB86b-vdW": 5.15}, {"member": "V₂N (V site)", "r²SCAN": 2.33, "PBEsol": 2.32, "RPBE": 2.16, "optB86b-vdW": 2.27}, {"member": "hexagonal VN (V site)", "r²SCAN": 4.71, "PBEsol": 4.51, "RPBE": 4.32, "optB86b-vdW": 4.52}, {"member": "ZrN (Zr site)", "r²SCAN": 4.24, "PBEsol": 4.85, "RPBE": 4.12, "optB86b-vdW": 4.64}, {"member": "Nb₂N (Nb site)", "r²SCAN": 2.16, "PBEsol": 2.19, "RPBE": 2.01, "optB86b-vdW": 2.13}, {"member": "hexagonal NbN (Nb site)", "r²SCAN": 3.88, "PBEsol": 3.71, "RPBE": 3.48, "optB86b-vdW": 3.72}, {"member": "orthorhombic MoN (Mo site)", "note": "Its own record lists a doubt.", "r²SCAN": 2.48, "PBEsol": 2.38, "RPBE": 2.24, "optB86b-vdW": 2.39}, {"member": "tetragonal Mo₂N (Mo site)", "note": "Its own record lists a doubt.", "r²SCAN": 0.4, "PBEsol": 0.66, "RPBE": 0.41, "optB86b-vdW": 0.57}, {"member": "HfN (Hf site)", "r²SCAN": 3.44, "PBEsol": 4.18, "RPBE": 3.29, "optB86b-vdW": 3.9}, {"member": "Ta₂N (Ta site)", "r²SCAN": 2.15, "PBEsol": 2.22, "RPBE": 1.96, "optB86b-vdW": 2.12}, {"member": "Ta₄N₅ (Ta site)", "r²SCAN": 4.31, "PBEsol": 4.96, "RPBE": 4.36, "optB86b-vdW": 4.78}, {"member": "Ta₅N₆ (Ta site)", "note": "Its own record lists a doubt.", "r²SCAN": 2.87, "PBEsol": 3.68, "RPBE": 3.05, "optB86b-vdW": 3.48}, {"member": "ordered Ta₄N₃ (Ta site)", "note": "Its own record lists a doubt.", "r²SCAN": 1.67, "PBEsol": 2.24, "RPBE": 1.57, "optB86b-vdW": 1.97}, {"member": "ordered TiTaN₂ (Ta site)", "r²SCAN": 2.64, "PBEsol": 3.69, "RPBE": 2.82, "optB86b-vdW": 3.36}, {"member": "ordered TiTaN₂ (Ti site)", "r²SCAN": 4.29, "PBEsol": 5.05, "RPBE": 4.27, "optB86b-vdW": 4.8}, {"member": "ε-TaN (Ta site)", "note": "Its own record lists a doubt.", "r²SCAN": 3.38, "PBEsol": 3.36, "RPBE": 3.11, "optB86b-vdW": 3.3}, {"member": "θ-TaN (Ta site)", "r²SCAN": 3.77, "PBEsol": 3.63, "RPBE": 3.35, "optB86b-vdW": 3.62}, {"member": "NbO-type WN (W site)", "r²SCAN": 2.02, "PBEsol": 2.16, "RPBE": 2.04, "optB86b-vdW": 2.13}, {"member": "tetragonal W₂N (W site)", "note": "Its own record lists a doubt.", "r²SCAN": 0.41, "PBEsol": 0.51, "RPBE": 0.24, "optB86b-vdW": 0.45}]}, {"quantity": "the migration barrier of the guest and a vacancy as a pair, along the easiest direction, in eV"}, {"quantity": "the activation energy at a fixed concentration of vacancies, in eV"}, {"quantity": "the binding energy of the lowest pair of the guest and a vacancy, positive where they attract, in eV"}]}